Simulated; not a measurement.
{"material": "amorphous W₅₃Zr₂₈Al₁₄Cu₅", "nominal_atomic_percent": {"Al": 14.0, "Cu": 5.0, "W": 53.0, "Zr": 28.0}, "how_its_cells_were_made": "The learned potential PET-MAD-S 1.6 cooled 6 melts of about 100 atoms (starting temperature 3000 to 3300 K) at 33 to 37 K/ps, with its pressure corrected to DFT's, to 45% of their starting temperature, and then to 300 K in a few ps. VASP, in r²SCAN at one k-point, without spin, then relaxed each glass's atoms and volume at 0 K. So fast a quench leaves more disorder than a real glass has, and the composition may really crystallise or unmix.", "cell": "Number 3 of 6. One cell's values scatter about the glass's.", "atoms_in_the_cell": {"Al": 13, "Cu": 5, "W": 51, "Zr": 27}, "structure": {"method": "A learned potential's quench, relaxed in r²SCAN by VASP.", "cubic_cell_side_angstrom": 11.997, "positions_angstrom": {"Al": [[2.17, 3.16, 4.4], [7.85, 0.43, 6.97], [3.66, 2.32, 6.85], [1.27, 5.72, 3.72], [0.76, 10.91, 1.76], [2.16, 9.8, 7.32], [10.61, 9.31, 9.52], [2.87, 0.15, 11.77], [8.9, 6.3, 3.85], [4.33, 7.45, 10.45], [4.35, 10.29, 10.26], [4.45, 4.81, 11.19], [0.2, 1.81, 9.55]], "Cu": [[2.25, 6.22, 10.53], [4.96, 1.94, 0.57], [4.96, 6.54, 0.78], [11.67, 3.89, 8.54], [4.28, 9.04, 7.06]], "W": [[7.63, 4.82, 5.5], [1.0, 8.26, 2.52], [7.8, 6.82, 1.3], [6.32, 2.88, 7.2], [9.2, 1.4, 2.98], [10.39, 0.25, 0.99], [2.99, 5.04, 6.2], [0.63, 1.52, 0.36], [9.77, 6.06, 6.83], [5.61, 0.97, 5.33], [8.9, 11.2, 10.93], [8.16, 4.04, 2.74], [8.7, 7.66, 8.84], [7.86, 2.33, 5.04], [6.23, 6.23, 3.29], [10.53, 3.02, 1.47], [9.89, 0.15, 8.65], [8.82, 4.54, 0.14], [6.32, 0.04, 11.12], [10.27, 0.73, 5.66], [3.61, 7.03, 3.0], [7.25, 5.4, 8.02], [2.02, 5.98, 1.04], [5.99, 7.99, 8.53], [5.65, 8.7, 2.03], [8.0, 11.7, 4.49], [5.13, 6.28, 6.09], [0.1, 11.15, 7.95], [7.91, 1.83, 0.47], [7.57, 10.14, 8.63], [5.53, 10.96, 3.6], [6.4, 1.47, 2.69], [2.64, 3.02, 11.84], [6.42, 10.3, 6.11], [11.97, 8.27, 7.29], [2.59, 6.95, 7.98], [7.61, 1.29, 9.4], [10.34, 10.81, 3.45], [4.78, 5.49, 8.6], [0.29, 7.68, 11.89], [9.67, 7.12, 11.29], [5.04, 8.56, 4.66], [6.91, 6.19, 10.77], [3.68, 4.18, 1.98], [11.88, 6.67, 9.32], [7.1, 3.71, 10.08], [4.94, 11.04, 1.02], [6.26, 4.21, 1.08], [9.92, 2.05, 10.79], [3.08, 9.89, 3.1], [1.03, 3.64, 1.98]], "Zr": [[6.78, 8.98, 11.3], [8.04, 8.96, 3.65], [11.08, 7.8, 4.61], [11.98, 11.27, 10.87], [4.73, 2.3, 9.84], [3.28, 11.49, 5.5], [5.2, 11.9, 8.04], [10.22, 9.21, 1.09], [9.66, 9.97, 6.56], [2.46, 0.32, 8.88], [10.92, 6.02, 1.86], [3.24, 1.06, 2.59], [7.58, 7.67, 6.13], [2.2, 7.89, 5.31], [3.05, 8.9, 0.52], [5.18, 3.7, 4.35], [0.38, 5.44, 6.55], [9.56, 4.97, 9.54], [7.79, 11.02, 1.59], [9.34, 2.91, 7.43], [0.53, 10.53, 5.05], [10.55, 3.83, 4.45], [2.27, 3.99, 8.91], [11.98, 4.51, 11.34], [1.69, 8.94, 9.77], [0.12, 1.21, 3.39], [0.66, 1.86, 6.64]]}}, "density": {"method": "The volume that VASP's r²SCAN gave after the learned potential's quench.", "known_error": "Against 31 measured amorphous metals it was 3% high on average, and its root-mean-square error in a change was 9%.", "g_per_cm3": 12.0}, "resistivity": {"method": "Calculated by the Kubo–Greenwood formula, in r²SCAN without spin, by our plane-wave PAW DFT code, at 500 eV on a shifted 3×3×3 mesh. The formula's delta function is broadened to a half-width of 0.1 eV at 1/e of its height. The conductivity is averaged over the axes. The structure is VASP's relaxed one, with no thermal motion, so the temperature enters only by the Fermi function. Spin–orbit coupling, localisation beyond the cell, and a real sample's impurities, voids and surfaces are left out.", "known_error": "It narrowly missed our bar on 93 measured amorphous metals with under 40% of Mn, Fe and Co. It was about 10% low on average, and the root-mean-square error of the logarithm was 26% (32% among films), against 53% for one constant. By a split made afterwards, the 71 that are based on transition metals give 21% against 28%, with 83% of clearly different pairs in the right order, where our bar is 85%. All ten that measure over 300 µΩ cm came out at 0.4 to 0.7 of that. Only one of the 93 held nitrogen, and none was a boride or phosphide of an early transition metal.", "at_300_k_microohm_cm": 166.0, "at_other_broadenings_microohm_cm": {"0.05 eV": 170.0, "0.2 eV": 160.0, "0.4 eV": 154.0}, "notes_on_the_results": {"cautions": ["Among the checked alloys that were calculated at 100 to 200 µΩ cm, one constant did as well as this method (22%), so a small difference from another such alloy may not be real."]}}, "density_of_states": {"method": "Our sums over the same levels, in r²SCAN without spin, by our plane-wave PAW DFT code, each broadened by exp(−x²/s²) with s = 0.15 eV, and counting both spins.", "known_error": "It wasn't checked against measurements. A measured Sommerfeld coefficient is larger than the bare one, by the electrons' coupling to vibrations and spins.", "at_the_fermi_level_per_ev_and_atom": 0.75}, "run_times": ["r²SCAN ground state and Kubo–Greenwood sums in our DFT code (96 atoms): 297 s on 16 vCPUs (AMD EPYC)."]}